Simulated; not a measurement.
{"formula": "RbSmGeSe4", "space_group": "P2_12_12_1", "property": "Bader charges", "method": {"name": "r²SCAN+rVV10, with Bader's analysis of the density", "program": "our DFT code", "known_error": "In our tests on ten compounds of lanthanides with 4f in the core, our DFT code's charge on the lanthanide was 0.03 to 0.08 e higher than VASP's, and no other element's differed by more."}, "notes": ["A Bader charge is not an oxidation state: in a salt it's usually smaller, and in an alloy it also counts how the atoms share the space.", "Our own script averages the atoms' charges, and gives any maximum of the density on a bond between two like atoms of a non-metal or metalloid to those atoms.", "The remaining notes are on the crystal's structure and ground state.", "Sm is calculated as trivalent, with its 4f electrons held in the core, so their moment and levels are left out. Its PAW file is pslibrary's, regenerated with an added f projector that was set by agreement with VASP.", "Sm's empty 4f level may really lie below the conduction band, and narrow the gap.", "The gap in r²SCAN+rVV10 is usually too narrow, unless a real 4f level lies inside it."], "values": {"mean_charges_e": {"Rb": 0.84, "Sm": 1.89, "Ge": 1.01, "Se": -0.94}, "mean_basin_volumes_Å3": {"Rb": 29.7, "Sm": 18.8, "Ge": 14.6, "Se": 36.1}}, "structure": {"cell": {"a": 6.738, "b": 7.019, "c": 17.62}, "sites": [["Rb", "4a", 0.0159, 0.0067, 0.4695], ["Sm", "4a", 0.2075, 0.0185, 0.7251], ["Ge", "4a", 0.2107, 0.5159, 0.3379], ["Se", "4a", 0.0547, 0.2411, 0.8601], ["Se", "4a", 0.061, 0.0159, 0.0812], ["Se", "4a", 0.096, 0.7606, 0.8535], ["Se", "4a", 0.1029, 0.5781, 0.2135]], "relaxed_in": "r²SCAN+rVV10", "starting_structure": "a measured one from the Crystallography Open Database"}, "ground_state": {"method": "r²SCAN+rVV10", "program": "our DFT code", "energy_above_hull_meV_per_atom": 0, "magnetic_order_without_4f_moments": "none"}, "run_times": {"this_property": ["Our DFT code, r²SCAN+rVV10 single point with Bader charges (28 atoms, 60 k-points): 50 s on 16 vCPUs (AMD EPYC)."]}}